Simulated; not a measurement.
{"subject": "a clean grain boundary", "material": "Ir (fcc)", "boundary": "Σ89 (850)[001] symmetric tilt boundary", "method": "Plane-wave PAW DFT in our DFT code, at 0 K, without vibrations or spin–orbit coupling. The cell is a periodic bicrystal of 142 atoms, with two equivalent boundaries about 15 Å apart. r²SCAN relaxed its atoms (to 0.01 eV/Å, from a shaken start in place of the program's test for saddles) and its third vector, with the other two held at r²SCAN's bulk lattice. The boundary's energy is the bicrystal's excess over the perfect crystal, on the same k-points in the plane. The work of separation is the energy to part one boundary into two faces in the same repeat, so it has no plastic work and no larger reconstruction. The faces are as the cut leaves them, and may keep part of the boundary. r²SCAN relaxed the faces on a coarser mesh, and their energy is on the bicrystal's. The values in PBEsol and RPBE are single points on r²SCAN's structures, scaled evenly to each method's own bulk volume. The bicrystal's mesh has 48 k-points, a Gaussian smearing of 0.15 eV is extrapolated to none, and the smooth cutoff's middle is 570 eV in r²SCAN, 450 eV in PBEsol and 450 eV in RPBE. The search for lower electronic states was on for these energies.", "search": "Potentials only proposed the structures. 1,413 trials, many with annealing, varied the grains' slide and the boundary's number of atoms, in one coincidence cell alone. Most ran on the learned potential NEP89, and the learned potential PET-MAD ranked the best. The first two searches, which were independent, ended on the same energy. r²SCAN relaxed 3 candidates, and this is the lowest that ended soundly, or the simplest within 0.003 J/m² plus 0.7% of it. The cut is the weakest that the potential found among 90 flat and wavy ones, with the two weakest compared in r²SCAN.", "lab_check": "This sort missed its lab check, of clean boundaries in metals. The median of three of our higher-energy boundaries stood for a polycrystal. The energies were measured hot, and ours are at 0 K. Works of separation are unchecked.", "our_tests": "These are of samples from all our crystals. Of 62 boundaries searched again, about three times as long and from other seeds, 4 fell by 3 to 5% in energy and no other by over 1%. In 30, grains 1.7 times as thick changed the energy by 1.3% on average (at most 6.5%), and the excess volume by 0.03 Å (10% of its mean). Relaxing 13 again, with no symmetry and the program's own tolerances and test for saddles, left 12 within 0.5%, while one grain of the other transformed. On six, VASP's r²SCAN was within 3% of our DFT code's in the work of separation, and in the energy within 4%, or 0.003 J/m² for a twin of 0.02.", "geometry": {"relation": "The upper grain is the lower one turned by 180° about the boundary's normal.", "disorientation_deg": 26.0, "lower_grain's_directions": {"x": "[001]", "y": "[5-80]"}, "r²SCAN_lattice_constants_A": [3.845, 3.845, 3.845], "in_series": ["symmetric tilt about [001], at 64.0° (the tilt angle, which is 0° on (100))"]}, "boundary_energy_J_m2": {"r²SCAN": 2.013, "PBEsol": 2.156, "RPBE": 1.829}, "work_of_separation_J_m2": {"r²SCAN": 4.59, "PBEsol": 4.89, "RPBE": 3.73}, "agreement": "The methods agree on the sign of the boundary's energy, and span 16% of r²SCAN's value. The methods agree on the sign of the work of separation, and span 25% of r²SCAN's value.", "r²SCAN_plain_faces": {"about": "r²SCAN relaxed the perfect crystal's slab, 14 Å thick or more and in its smallest repeat, at the flat cut on this plane that the potential found weakest. Where the grains' planes differ, it's the mean of their two slabs. The work to those faces is the work of that cleaving less the boundary's energy.", "work_of_cleaving_the_perfect_crystal_J_m2": 6.6, "work_of_separation_to_those_faces_J_m2": 4.58}, "r²SCAN_form": {"about": "A bond joins atoms within 3.28 Å. An atom is disturbed if its nearest shells, of twelve or more atoms, lie, as a root mean square, over a tenth of the shortest bond from their places in either grain. A hole's radius is the distance from its middle to the nearest nucleus. Counts are for one boundary.", "excess_volume_A3_per_A2": 0.41, "repeat_in_coincidence_cells": 1, "repeat's_area_A2": 69.7, "the_boundary's_plane_is": "no mirror or glide plane", "disturbed_atoms_per_nm2": 30.1, "net_bonds_missing_per_nm2": 18.6, "bonds_cut_in_separation_per_nm2": 47.3, "shortest_distances_A": {"bicrystal": {"Ir–Ir": 2.38}, "bulk": {"Ir–Ir": 2.72}}, "roomiest_hole's_radius_A": {"bicrystal": 2.26, "bulk": 1.92}}, "r²SCAN_sites": {"about": "The 12 most disturbed of the boundary's unlike sites, and then the bulk's.", "columns": ["element", "height_over_the_boundary_A", "in_each_repeat", "bonds", "shortest_bond_A", "mean_bond_A", "voronoi_volume_A3", "bader_charge_e"], "rows": [["Ir", 0.0, 1, 10, 2.72, 2.84, 18.0, 0.03], ["Ir", -0.81, 1, 12, 2.72, 2.89, 17.2, 0.01], ["Ir", 0.27, 1, 10, 2.44, 2.66, 14.3, -0.03], ["Ir", 0.21, 1, 13, 2.7, 2.9, 16.9, 0.01], ["Ir", -0.89, 1, 10, 2.47, 2.67, 14.5, -0.04], ["Ir", 0.37, 1, 11, 2.64, 2.74, 15.3, -0.05], ["Ir", -0.83, 1, 10, 2.38, 2.65, 14.2, -0.02], ["Ir", 1.55, 1, 10, 2.47, 2.68, 15.1, -0.02], ["Ir", 1.52, 1, 10, 2.38, 2.67, 14.8, -0.02], ["Ir", -2.15, 1, 10, 2.44, 2.66, 14.7, -0.01], ["Ir", 2.38, 1, 11, 2.62, 2.8, 16.5, -0.04], ["Ir", 0.38, 1, 11, 2.64, 2.73, 15.2, -0.01], ["Ir", "bulk", null, 12, 2.72, 2.72, 14.2, 0.0]]}, "r²SCAN_other_forms": [{"repeat_in_coincidence_cells": 1, "boundary_energy_J_m2": 2.065, "excess_volume_A3_per_A2": 0.39}, {"repeat_in_coincidence_cells": 1, "boundary_energy_J_m2": 2.112, "excess_volume_A3_per_A2": 0.4}], "r²SCAN_structure": {"about": "The relaxed bicrystal, in Cartesian Å. One boundary lies at z = 14.88, and the other at about 0.", "cell": [[3.845, 0.0, 0.0], [-1.922, 18.137, 0.0], [0.0, 0.0, 29.754]], "atoms": ["Ir 0.96 2.47 0.21", "Ir -0.96 17.77 0.27", "Ir 2.88 6.67 0.37", "Ir 0.96 13.45 0.38", "Ir 0.96 16.01 0.99", "Ir 0.96 4.83 1.52", "Ir -0.96 11.73 1.55", "Ir 2.88 0.59 1.71", "Ir 0.96 7.50 1.97", "Ir -0.96 14.39 2.02", "Ir 2.88 3.19 2.28", "Ir 0.96 10.09 2.38", "Ir -0.96 17.05 2.70", "Ir 2.88 5.89 2.96", "Ir 0.96 12.76 3.07", "Ir 0.96 1.59 3.31", "Ir 2.88 8.51 3.54", "Ir 0.96 15.43 3.68", "Ir 0.96 4.20 4.02", "Ir -0.96 11.10 4.11", "Ir 0.96 18.07 4.34", "Ir 0.96 6.87 4.58", "Ir -0.96 13.78 4.68", "Ir 2.88 2.59 4.96", "Ir 0.96 9.51 5.15", "Ir -0.96 16.44 5.35", "Ir 2.88 5.23 5.61", "Ir 0.96 12.14 5.72", "Ir 0.96 0.95 5.94", "Ir 2.88 7.89 6.19", "Ir 0.96 14.81 6.31", "Ir 0.96 3.60 6.65", "Ir -0.96 10.53 6.80", "Ir 0.96 17.45 6.98", "Ir 0.96 6.26 7.21", "Ir -0.96 13.18 7.34", "Ir 2.88 1.97 7.56", "Ir 0.96 8.90 7.82", "Ir -0.96 15.82 7.98", "Ir 2.88 4.62 8.26", "Ir 0.96 11.55 8.40", "Ir 0.96 0.36 8.59", "Ir 2.88 7.27 8.82", "Ir 0.96 14.21 8.95", "Ir 0.96 2.99 9.26", "Ir -0.96 9.91 9.44", "Ir 0.96 16.86 9.62", "Ir 0.96 5.64 9.86", "Ir -0.96 12.57 9.99", "Ir 2.88 1.40 10.21", "Ir 0.96 8.28 10.48", "Ir -0.96 15.22 10.60", "Ir 2.88 4.01 10.90", "Ir 0.96 10.93 11.05", "Ir -0.96 17.89 11.21", "Ir 2.88 6.66 11.49", "Ir 0.96 13.63 11.58", "Ir 0.96 2.40 11.97", "Ir -0.96 9.30 12.12", "Ir 0.96 16.25 12.26", "Ir 0.96 4.99 12.53", "Ir -0.96 11.96 12.62", "Ir 2.88 0.74 12.73", "Ir 0.96 7.71 13.17", "Ir -0.96 14.66 13.28", "Ir 0.96 10.32 13.78", "Ir -0.96 17.22 13.88", "Ir 2.88 6.00 13.99", "Ir 0.96 12.97 14.04", "Ir 2.88 3.11 14.06", "Ir 2.88 8.63 14.87", "Ir 0.96 15.67 15.09", "Ir 2.88 0.37 15.14", "Ir -0.96 11.46 15.24", "Ir 0.96 4.69 15.26", "Ir 0.96 2.12 15.87", "Ir 0.96 13.30 16.40", "Ir 2.88 6.40 16.43", "Ir -0.96 17.55 16.59", "Ir 0.96 10.64 16.85", "Ir 2.88 3.74 16.90", "Ir -0.96 14.94 17.15", "Ir 0.96 8.05 17.26", "Ir 2.88 1.09 17.58", "Ir -0.96 12.25 17.84", "Ir 0.96 5.38 17.95", "Ir 0.96 16.55 18.19", "Ir -0.96 9.63 18.42", "Ir 0.96 2.70 18.55", "Ir 0.96 13.94 18.90", "Ir 2.88 7.03 18.98", "Ir 0.96 0.07 19.21", "Ir 0.96 11.27 19.45", "Ir 2.88 4.36 19.55", "Ir -0.96 15.55 19.84", "Ir 0.96 8.62 20.03", "Ir 2.88 1.70 20.22", "Ir -0.96 12.91 20.49", "Ir 0.96 6.00 20.59", "Ir 0.96 17.18 20.82", "Ir -0.96 10.24 21.06", "Ir 0.96 3.32 21.19", "Ir 0.96 14.54 21.52", "Ir 2.88 7.61 21.67", "Ir 0.96 0.68 21.85", "Ir 0.96 11.88 22.09", "Ir 2.88 4.96 22.22", "Ir -0.96 16.16 22.44", "Ir 0.96 9.23 22.69", "Ir 2.88 2.31 22.85", "Ir -0.96 13.51 23.13", "Ir 0.96 6.59 23.27", "Ir 0.96 17.78 23.47", "Ir -0.96 10.86 23.70", "Ir 0.96 3.93 23.83", "Ir 0.96 15.14 24.13", "Ir 2.88 8.22 24.32", "Ir 0.96 1.28 24.50", "Ir 0.96 12.49 24.74", "Ir 2.88 5.56 24.87", "Ir -0.96 16.74 25.09", "Ir 0.96 9.86 25.35", "Ir 2.88 2.91 25.47", "Ir -0.96 14.13 25.77", "Ir 0.96 7.21 25.93", "Ir 2.88 0.25 26.09", "Ir -0.96 11.48 26.37", "Ir 0.96 4.51 26.45", "Ir 0.96 15.74 26.84", "Ir 2.88 8.84 27.00", "Ir 0.96 1.89 27.14", "Ir 0.96 13.15 27.41", "Ir 2.88 6.18 27.50", "Ir -0.96 17.39 27.61", "Ir 0.96 10.43 28.05", "Ir 2.88 3.48 28.16", "Ir 0.96 7.82 28.66", "Ir 2.88 0.91 28.76", "Ir -0.96 12.14 28.87", "Ir 0.96 5.17 28.92", "Ir -0.96 15.02 28.94", "Ir -0.96 9.50 29.75"]}, "run_times": ["search for the boundary's low forms, on the learned potential NEP89 (in LAMMPS) and the learned potential PET-MAD, 2 runs: 542 to 551 s each on 16 vCPUs (AMD EPYC, Intel Xeon).", "r²SCAN relaxation of the bulk, in our DFT code (1 atoms): 14 s on 16 vCPUs (AMD EPYC).", "r²SCAN relaxation of one form of the boundary, with single points of it and of the perfect crystal, in our DFT code, 3 runs (140 to 150 atoms): 516 to 572 s each on 32 vCPUs (AMD EPYC).", "r²SCAN single points of the bicrystal and the perfect crystal, in our DFT code (142 atoms): 3,067 s on 32 vCPUs (AMD EPYC).", "search for the weakest cut, on the learned potential PET-MAD (142 atoms): 135 s on 16 vCPUs (AMD EPYC).", "r²SCAN relaxation and single point of the cleaved cell, in our DFT code (142 atoms): 10,022 s on 32 vCPUs (AMD EPYC).", "r²SCAN relaxation and single point of the cleaved cell, in our DFT code, in which at least one calculation stopped for want of memory (142 atoms): 2,881 s on 32 vCPUs (AMD EPYC).", "r²SCAN relaxation and single point of the cleaved cell, in our DFT code, 2 runs (69 to 142 atoms): 83 to 325 s each on one H100.", "PBEsol relaxation of the bulk, in our DFT code (1 atoms): 16 s on 16 vCPUs (AMD EPYC).", "PBEsol single points of the bicrystal and the perfect crystal, in our DFT code (142 atoms): 69 s on one H100.", "PBEsol single point of the cleaved cell, in our DFT code (142 atoms): 70 s on one H100.", "RPBE relaxation of the bulk, in our DFT code (1 atoms): 12 s on 16 vCPUs (AMD EPYC).", "RPBE single points of the bicrystal and the perfect crystal, in our DFT code (142 atoms): 73 s on one H100.", "RPBE single point of the cleaved cell, in our DFT code (142 atoms): 83 s on one H100.", "r²SCAN single points of the bicrystal and the perfect crystal, in our DFT code, 2 runs (140 to 150 atoms): 158 to 167 s each on one H100.", "search for the perfect crystal's weakest flat cut, on the learned potential PET-MAD (69 atoms): 38 s on 8 vCPUs (AMD EPYC)."]}